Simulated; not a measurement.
{"formula": "C4H5GdN2O7S", "space_group": "P2_1/c", "property": "Bader charges", "method": {"name": "r²SCAN+rVV10, with Bader's analysis of the density", "program": "our DFT code", "known_error": "In our tests on over 100 crystals, our DFT code's and VASP's mean charges of an element differed by 0.01 e in the median, and by about 0.3 e at most, in perchlorates, where our DFT code's match a calculation with all the electrons."}, "notes": ["Sites are numbered by element in the order of the structure's list, and are given only where an element's atoms differ by 0.05 e or more.", "A Bader charge is not an oxidation state: in a salt it's usually smaller, and in an alloy it also counts how the atoms share the space.", "Our own script averages the atoms' charges, and gives any maximum of the density on a bond between two like atoms of a non-metal or metalloid to those atoms.", "The remaining notes are on the crystal's structure and ground state.", "The gap in r²SCAN+rVV10 is typically 20 to 30% too narrow, by our tests.", "r²SCAN+rVV10 can choose the wrong magnetic order, or give one to a crystal that really has none."], "caution": "The crystal's structure or ground state is in some doubt; see the notes after the results.", "structure": {"cell": {"a": 11.104, "b": 6.478, "c": 12.109, "beta": 107.8}, "sites": [["Gd", "4e", 0.1615, 0.1366, 0.1065], ["C", "4e", 0.2767, 0.2236, 0.8917], ["C", "4e", 0.391, 0.2341, 0.9918], ["C", "4e", 0.4838, 0.7375, 0.9986], ["C", "4e", 0.4927, 0.2277, 0.1745], ["O", "4e", 0.0415, 0.0196, 0.226], ["O", "4e", 0.0514, 0.6807, 0.5104], ["O", "4e", 0.1331, 0.0075, 0.6007], ["O", "4e", 0.178, 0.1562, 0.9121], ["O", "4e", 0.1978, 0.6203, 0.9394], ["O", "4e", 0.2638, 0.7001, 0.6256], ["O", "4e", 0.2824, 0.2194, 0.2942], ["N", "4e", 0.3782, 0.2124, 0.1007], ["N", "4e", 0.4215, 0.7435, 0.8828], ["H", "4e", 0.0365, 0.0593, 0.8085], ["H", "4e", 0.0807, 0.5273, 0.8055], ["H", "4e", 0.327, 0.7236, 0.8474], ["H", "4e", 0.433, 0.7177, 0.0605], ["H", "4e", 0.4826, 0.7203, 0.2328], ["S", "4e", 0.1632, 0.6758, 0.0423]], "relaxed_in": "r²SCAN+rVV10", "starting_structure": "a measured one from the Crystallography Open Database"}, "values": {"mean_charges_e": {"Gd": 2.3, "C": 0.93, "O": -1.36, "N": -1.33, "H": 0.42, "S": 4.09}, "charges_of_unlike_sites_e": {"C1": 1.74, "C2": 0.45, "C3": 0.42, "C4": 1.11, "O1": -1.27, "O2": -1.43, "O3": -1.43, "O4": -1.28, "O5": -1.42, "O6": -1.42, "O7": -1.29, "H1": 0.65, "H2": 0.64, "H3": 0.51, "H4": 0.15, "H5": 0.14}, "mean_basin_volumes_Å3": {"Gd": 14.1, "C": 7.9, "O": 16.0, "N": 13.9, "H": 3.5, "S": 3.5}}, "ground_state": {"method": "r²SCAN+rVV10", "program": "our DFT code", "energy_above_hull_meV_per_atom": 96, "magnetic_order": "ferromagnetic", "kind_of_order_is_decided_in_this_method": false}, "notes_on_the_results": {"notes": ["The remaining notes are on the crystal's structure and ground state.", "The magnetic order is undecided, since the lowest states are too close to rank with confidence."]}, "run_times": {"this_property": ["Our DFT code, r²SCAN+rVV10 single point with Bader charges (80 atoms, 50 k-points, spin-polarised): 4.0 min on 16 vCPUs (AMD EPYC)."]}}